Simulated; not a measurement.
{"formula": "TlCu2Br2Cl", "space_group": "Cmcm", "property": "electric field gradients and quadrupole couplings", "method": {"name": "r²SCAN+rVV10", "program": "dft", "known_error": "In our tests on 74 crystals, 83 quadrupole couplings of various elements lay typically 10% from the measured ones, and within 25% four times in five, though small ones can be far off."}, "notes": ["The gradients are for atoms at rest. Vzz is the tensor's principal value of largest size. A coupling is the size of eQVzz/h, for the isotope's tabulated quadrupole moment Q (Stone, IAEA, INDC(NDS)-0833, 2021).", "Spin–orbit coupling is left out, which can move the gradients at and beside Tl. In our tests it moved some heavy elements' by next to nothing, and Bi's in Bi₂Se₃ by over half.", "We haven't compared a gradient at Tl with measurement, so the known error doesn't cover it.", "The remaining notes are on the crystal's structure and ground state.", "r²SCAN binds monovalent Cu in halides too weakly against divalent Cu and the metal, by 0.3 to 0.5 eV for each Cu atom in our tests against measurement. So it makes the real CuCl, CuBr and CuI unstable, and halides with less Cu too stable.", "r²SCAN+rVV10 puts Cu's and Ag's filled d levels too high, so such a compound's gap is typically 1 to 2 eV too narrow, and can close.", "With spin–orbit coupling a gap in r²SCAN+rVV10 is usually too narrow, so it needn't be nearer the real one than the gap without."], "caution": "Some of these results are doubtful; see the notes after them.", "structure": {"cell": {"a": 9.613, "b": 12.117, "c": 5.141}, "sites": [["Tl", "4c", 0, 0.2052, 0.25], ["Cu", "8e", 0.3309, 0, 0], ["Br", "8g", 0.207, 0.8646, 0.25], ["Cl", "4c", 0, 0.6061, 0.25]], "relaxed_in": "r²SCAN+rVV10", "starting_structure": "a calculated one from the Alexandria database"}, "values": {"sites": {"Tl": {"Vzz_1e21_V_per_m2": 8.48, "asymmetry": 0.02}, "Cu": {"Vzz_1e21_V_per_m2": 2.73, "asymmetry": 0.9, "Vzz_axis": "at 89° to its shortest bond (to Br)", "isotope": "63Cu", "quadrupole_coupling_size_MHz": 14.5, "highest_NQR_line_MHz": 8.19}, "Br": {"Vzz_1e21_V_per_m2": 18.2, "asymmetry": 0.81, "isotope": "79Br", "quadrupole_coupling_size_MHz": 136, "highest_NQR_line_MHz": 74.8}, "Cl": {"Vzz_1e21_V_per_m2": 3.5, "asymmetry": 0.12, "isotope": "35Cl", "quadrupole_coupling_size_MHz": 6.92, "highest_NQR_line_MHz": 3.47}}}, "ground_state": {"method": "r²SCAN+rVV10", "program": "dft", "energy_above_hull_meV_per_atom": 36, "magnetic_order": "none"}, "notes_on_the_results": {"notes": ["By Löwdin's projections, Cu's d orbitals hold 9.89 electrons, and dxy + dx²−y² − (dxz + dyz)/2 − dz² is +0.01, with z along the axis of Vzz. These counts move charge from anions to cations, so they compare only between sites with like neighbours, and to about 0.03 electron. A positive imbalance makes Vzz more positive, but uneven p orbitals, which aren't counted, often outweigh it.", "Where the asymmetry is near 1, Vzz's sign and axis say little."]}, "run_times": {"this_property": ["r²SCAN+rVV10 single point with electric field gradients (12 atoms, 120 k-points): 43 s on 4 vCPUs (Intel Xeon).", "r²SCAN+rVV10 single point (12 atoms, 120 k-points): 53 s on 4 vCPUs (Intel Xeon).", "Together these used 6.4 vCPU-minutes."]}}